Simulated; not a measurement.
{"formula": "Au2HfAl", "space_group": "Fm-3m", "property": "relaxed structure and ground state", "method": {"name": "PBE", "program": "dft", "in_general": "The crystal is relaxed with density functional theory in a plane-wave PAW code, using PBE, a GGA functional, with spin. DFT starts from a learned potential's guess (PET-MAD or PET-OMat) where that lies near the starting structure, and from the starting structure too where the guess goes far. A few collinear magnetic orders are tried wherever a moment survives, and the relaxation keeps the starting symmetry unless such an order lowers it. All this is at 0 K, for perfectly ordered crystals, without zero-point energy, spin–orbit coupling, a Hubbard U or long-range dispersion forces."}, "structure": {"cell": {"a": 6.623}, "sites": [["Au", "8c", 0.25, 0.25, 0.25], ["Hf", "4a", 0, 0, 0], ["Al", "4b", 0.5, 0.5, 0.5]], "relaxed_in": "PBE", "starting_structure": "a calculated one from the Materials Project", "before_relaxation": {"space_group": "Fm-3m", "cell": {"a": 6.624}, "sites": [["Au", "8c", 0.25, 0.25, 0.25], ["Hf", "4a", 0, 0, 0], ["Al", "4b", 0.5, 0.5, 0.5]]}}, "values": {"volume_Å3_per_atom": 18.16, "density_g_per_cm3": 13.71, "formation_energy_eV_per_atom": -0.503, "band_gap_eV": 0.0, "magnetic_order": "none"}, "notes_on_the_results": {"notes": ["Relaxed Au₂HfAl: space group Fm-3m, 4 atoms in the primitive cell, 18.16 Å³ per atom, 13.71 g/cm³", "Neighbours: Au has 4 Hf at 2.87 Å, 4 Al at 2.87 Å and 6 Au at 3.31 Å. Hf has 8 Au at 2.87 Å and 6 Al at 3.31 Å. Al has 8 Au at 2.87 Å and 6 Hf at 3.31 Å.", "Formation energy: −0.503 eV per atom, from fcc Au (space group Fm-3m), hcp Hf (space group P6_3/mmc) and fcc Al (space group Fm-3m).", "Magnetism: no moments. No lower state came from starting with parallel spins.", "Band gap (PBE): none, so it is a metal. The density of states at the Fermi level, averaged over about 0.1 eV, is 0.29 per eV per atom."]}, "run_times": {"this_calculation": ["PBE single point, 4 runs (4 atoms): from 2 s (432 k-points, light settings) to 5 s (432 k-points, spin-polarised, light settings) on 4 vCPUs (AMD EPYC), summing to 13 s.", "PBE relaxation, 2 runs (4 atoms): 4 s (8×8×8 k-mesh, 5 steps) and 11 s (14×14×14 k-mesh, 4 steps) on 4 vCPUs (AMD EPYC).", "PBE single point with band energies (4 atoms, 9×9×9 k-mesh, bands at 108 k-points): 4 s on 4 vCPUs (AMD EPYC).", "Together these used 2.1 vCPU-minutes."]}}